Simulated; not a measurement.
{"formula": "LaMg9Ag2", "space_group": "I4_1/amd", "property": "orbital make-up of the electronic states", "method": {"name": "r²SCAN, with Löwdin's projections of the states", "program": "our DFT code", "known_error": "In our tests on 61 crystals, our DFT code and VASP agreed within 0.05 eV on a centre and 1 point on a share nine times in ten, but another choice of orbitals often changes a share by 10 to 60% of itself, and typically moves a centre by 0.1 eV, or by 0.3 for an early metal's d and 0.7 for a metal's p."}, "notes": ["Our DFT code projects the states on free atoms' orbitals, made orthogonal by Löwdin's method, and our own script averages over energy, so counts and shares are approximate.", "A shell's centre is the mean energy of the middle 80% of its filled states, over all its element's atoms, and its marks are the means around their 10% and 90% points. Its count includes its share of the bonds, so a formally empty shell has one too.", "Energies are from the Fermi level, and states are counted down to −12 eV, or −17 for La 5d. A shell may have gaps between its marks, so its centre is a mean and needn't be a level. Weight in a distant band can pull a mark far out, and the centre too.", "Densities of states are of both spins, and are converged to about 5%, except beside narrow peaks and in dips. Those at the Fermi level are averaged over about 0.1 eV, so beside a steep edge they take in its tail.", "The d shell of La is wide enough to take in part of the neighbours' states, so its weight in the filled states and at the Fermi level can be too high.", "The f shell of La is empty in the free atom, so its count is mixed in from other states, and its weight in the filled states and at the Fermi level depends much on the projection."], "caution": "Some of these results are doubtful; see the notes after them.", "structure": {"origin_choice": 2, "cell": {"a": 11.956, "c": 7.618}, "sites": [["La", "4a", 0, 0.75, 0.125], ["Mg", "4b", 0, 0.25, 0.375], ["Mg", "32i", 0.1222, 0.0498, 0.1855], ["Ag", "8d", 0, 0, 0.5]], "relaxed_in": "r²SCAN", "starting_structure": "a calculated one from the Alexandria database"}, "values": {"filled_shells": {"La 5d": {"electrons_per_atom": 2.9, "centre_eV": -1.15, "lower_mark_eV": -3.5, "upper_mark_eV": -0.2}, "La 4f": {"electrons_per_atom": 0.1, "centre_eV": -0.77, "lower_mark_eV": -2.5, "upper_mark_eV": -0.1}, "Ag 4d": {"electrons_per_atom": 9.9, "centre_eV": -5.23, "lower_mark_eV": -5.5, "upper_mark_eV": -4.8}}, "states_at_the_fermi_level_per_eV_per_atom": 0.41, "mean_states_per_eV_per_atom_in_ranges_from_the_fermi_level": {"−1.5 to 0 eV": 0.47, "−0.3 to 0 eV": 0.56, "0 to 0.3 eV": 0.33, "0 to 1.5 eV": 0.53}, "shares_at_the_fermi_level_percent": {"La 5d": 31, "La 4f": 2, "Ag 4d": 1, "the rest": 66}, "states_at_the_fermi_level_per_eV_per_atom_of_its_element": {"La 5d": 1.55, "La 4f": 0.094, "Ag 4d": 0.025}}, "ground_state": {"method": "r²SCAN", "program": "our DFT code", "energy_above_hull_meV_per_atom": 0, "magnetic_order": "none"}, "notes_on_the_results": {"notes": ["Within 1.5 eV of the Fermi level the density of states, per eV and atom and averaged over about 0.1 eV, is highest (2.75) at the upper end of that range. Within 1.5 eV of the Fermi level it is lowest (0.30) at −1.45 eV.", "The rest of the states lies in shells that aren't named, such as most elements' outer s, or in no orbital, as between the atoms. At the Fermi level it is so large that the named shells are a poor description. Most metals' empty p shells aren't projected on, so their neighbours' counts and shares take in part of that weight."]}, "run_times": {"this_property": ["Our DFT code, r²SCAN single point with density of states (24 atoms, 6×6×6 k-mesh, 10×10×10 k-mesh for the density of states): 66 s on 16 vCPUs (AMD EPYC)."]}}